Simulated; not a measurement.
{"subject": "A step of wet etching: the In–N bond of In(OH)F(H₂O)–NHIn(OH)₂(H₂O), attacked in water by HF, with 3 further water molecules", "context": "The cluster is a free molecule that stands for one site of InN, with no lattice to hold it. A metal starts with at most four neighbours here, fewer than it has in many solids, and so may react far more easily than its film. Its levels include its uptake of water, which is taken to be fast, so they aren't like for like with a nonmetal's. It can take up only the case's own few waters, which it shares with any second metal, so it may still have too few. The etchant is met in dilute HF. Clusters and etchants are crossed systematically, so this needn't be a workable etch, and one step's rate isn't a film's etch rate.", "cluster_smiles": "[OH][In]([OH])(<-[OH2])[NH:2][In:1]([OH])(<-[OH2])[F]", "etchant_smiles": "[FH:3]", "numbered_atoms": "1 is the centre, 2 leaves it, and 3 or an atom like it attacks. Protons on N, O, S and halogens are free to move, so the names are of the starting forms.", "total_charge": 0, "method": {"search": "A learned potential (OrbMol-v2), with a correction for the solvent that we fitted to DFT, searched at random for the complexes, intermediates and saddles, with protons passing directly or by way of the other molecules. It kept only paths on which the named etchant breaks the named bond, though a water may bind the centre too, and which leave the cluster's other bonds whole. So an attack by another of the molecules, on another bond or on a capping group may be faster. It also left out structures with a further bridge to a metal, which can be much lower. Most of that search ran on a quicker network that we taught to copy the potential, which then refined the lowest. A second search tried more of the waters on each metal, and other ways of sharing them and their protons, at the minima and saddles of the likelier paths, and a third did so again at those that then seemed to decide the barrier. DFT converged those that seemed clearly lower, and ωB97M-V chose among them. B3LYP-D4 binds each of a metal's ligands about 10 kJ/mol more weakly than ωB97M-V. That, and its liking for H₃O⁺, were then allowed for in choosing those forms, the paths and the side wells. All structures are closed shells, so no path by way of radicals, or of the solid's own electrons and holes, was searched.", "structures_and_vibrations": "B3LYP-D4 in PySCF, in a C-PCM continuum of water with SMD's radii (but at least 2 Å for metals), then converged the lowest candidates, followed each saddle downhill to both its ends by relaxations in short steps, and gave the vibrations, by differences of its forces. Its basis is def2-SVP on H to F, and def2-TZVP on heavier atoms without the main groups' f functions, with diffuse functions on N, chalcogens and halogens. Every structure, vibration and energy here is from DFT or beyond. ", "energies": "Final energies are single points by PySCF, in the def2-TZVPD basis with density fitting, in SMD's continuum of water at 25 °C, with SMD18's radii for Br and I and at least 2 Å for each metal. Elements past Kr have def2's scalar-relativistic core potentials, and there is no other relativity, no spin–orbit coupling and no counterpoise correction. The second continuum is C-PCM, with 1.2 times the van der Waals radii (1.32 Å for H, and at least 2.4 Å for metals) and no surface tensions. The values in a vacuum are on the same structures. There most ions with two or more negative charges don't bind their last electrons, which only the basis holds in. CCSD(T) is a composite estimate of its basis limit in a vacuum, with ωB97M-V's solvation energy added: Hartree–Fock in quadruple zeta, MP2's correlation extrapolated from triple and quadruple zeta (both by PySCF), and Psi4's DLPNO-CCSD(T) less its local MP2 in triple zeta, with its normal cut-offs, but for a tight one on pairs and looser ones on triples. The bases are jun-cc-pV(n+d)Z for H, B to F and Al to Cl, cc-pwCVnZ for the d block, and aug-cc-pwCVnZ less its highest diffuse shell for the heavier p block, with core potentials from Cu on. The d block's outer cores and the heavier p block's d shells are correlated, and other cores are frozen. On 14 small reactions of ours, the local approximation was 0.014 eV (0.6% of their mean size) from canonical CCSD(T) on average, and at most 0.04 eV (3%), and bound every complex a little too weakly.", "charges_and_bond_orders": "Charges, Wiberg's bond orders (both in intrinsic atomic orbitals) and frontier levels are ωB97M-V's in SMD. Atoms are numbered by their lines in that point's own structure, and angles are in degrees.", "free_energies": "A free energy adds to each method's energy the zero-point and thermal terms of a rigid rotor and harmonic oscillator, with Grimme's free-rotor entropy for soft modes, at 1 mol/L. Each state is the lowest arrangement that was found for it, with no symmetry number or entropy of conformers, so values are for one bond. Changes of conformer and of hydrogen bonds, the moves of protons away from an intermediate's centre or within the reactants' and products' complexes, and a metal's uptake of water are all taken to be fast.", "barriers_and_rates": "The barrier is the largest rise in free energy along the path, from the separate reactants, their complex, or any intermediate that is reached before that rise's top. B3LYP-D4, with estimated thermal terms, judges which minima off the path are so reached. But where such a minimum seemed deep enough to raise the barrier, and its way in lay within about 30 kJ/mol of that top, ωB97M-V at 25 °C settles it for all methods. Every method's barrier is along the path that is lowest by ωB97M-V, which needn't be its own lowest. Rates are Eyring's, with no tunnelling or recrossing. The continuum is that of pure water at 25 °C at every temperature, which is a rough stand-in for a hot or concentrated bath, and its own entropy is counted in the energy. Bringing molecules together costs a gas's entropy here, so a barrier from the separate reactants probably grows too fast with temperature, by roughly 15 kJ/mol in 100 K, and these rates give no reliable activation energy."}, "known_errors": "These calculations missed their check against measurements, in every method. On 31 measured rates of molecules in water, ωB97M-V's barriers are 13 kJ/mol (17%) off on average, which is over a hundredfold in rate. It orders 49 of 53 clearly different pairs of molecules' rates rightly, but its differences are about as far off as the measured ones are large. Against 19 etch rates of Si, Ge and their compounds, each taken as one site's barrier, it's 27 kJ/mol (30%) off, and orders only 16 of 21 clear pairs rightly, so it doesn't predict selectivities. Its 22 activation energies are 30 kJ/mol (51%) too low on average. No molecule tested an oxidation, fluoride's attack on Si, or any bond of Si or Ge but Si–O, and nothing tested HfO₂, ZrO₂, a low-k film or any III–V compound but AlN. For metals, ωB97M-V's barriers are 15 kJ/mol (29%) too low on average for eight exchanges on dissolved Al and Ga. Against nine etch rates of metals' oxides they are 44 (54%) too low, and order only 8 of 14 clear pairs rightly. In our own tests, three new searches in place of the one, with an earlier and less thorough way of following them up, moved 102 barriers by 4 kJ/mol (6%) on average, 13 of them by over 10, and by at most 26. Converging and vibrating the structures again in a triple-zeta basis on every atom moved 21 smaller cases' barriers by 1.2 kJ/mol (1.4%) on average, and by at most 4. The forces leave out the grid's response. Adding it, on a finer grid, moved 34 structures' free energies by 0.3 kJ/mol on average (0.4% of a typical barrier), and by at most 3.", "separate_reactants": {"about": "The zero of every level is the cluster alone at 1 mol/L, and the etchant together with its waters at 1 mol/L, each in the continuum. The cluster's form has NH₂(In)(In) and OH(In) in place of the named form's NH(In)(In) and OH₂(In), since none was found that is clearly lower by ωB97M-V. Its metal has taken up no more water there, so the other levels include any that it then binds.", "cluster": {"centre": "In6", "centre's_charge": 1.67, "centre's_neighbours": [{"atoms": "In6–N5", "group": "NH₂(In), which leaves", "length_ang": 2.165, "bond_order": 0.48, "charge": -1.01, "hydrogen_bonds_accepted": 0}, {"atoms": "In6–O7", "group": "OH", "length_ang": 2.083, "bond_order": 0.5, "charge": -0.91, "hydrogen_bonds_accepted": 1, "angle_from_the_leaving_atom": 106}, {"atoms": "In6–O8", "group": "OH", "length_ang": 2.049, "bond_order": 0.61, "charge": -0.99, "hydrogen_bonds_accepted": 0, "angle_from_the_leaving_atom": 118}, {"atoms": "In6–F9", "group": "F", "length_ang": 2.049, "bond_order": 0.46, "charge": -0.71, "hydrogen_bonds_accepted": 0, "angle_from_the_leaving_atom": 105}], "highest_filled_eV": -10.74, "lowest_empty_eV": -0.1, "imaginary_modes_counted_as_real_per_cm": ["30i"]}, "etchant_with_its_waters": {"molecules": "HF + 3 H₂O", "highest_filled_eV": -11.694}}, "mechanism": "binding first: the metal takes a new group, beside its waters or in place of one, and the bond breaks afterwards", "lowest_path_found": [{"point": "the reactants' complex", "molecules": "In₂H₁₅NO₈F⁺ + F⁻", "free_energy_at_25_C_kJ_per_mol": {"ωB97M-V": -63.9, "PBE0-D3(BJ)": -47.1, "r²SCAN-D4": -73.7, "LC-ωPBE-D3(BJ)": -53.9, "ωB97M-V in C-PCM": -86.2}, "energy_without_thermal_terms_by_ωB97M-V_kJ_per_mol": -145.0, "centre": "In6", "centre's_charge": 1.59, "centre's_neighbours": [{"atoms": "In6–N5", "group": "NH₂(In), which leaves", "length_ang": 2.199, "bond_order": 0.43, "charge": -1.01, "hydrogen_bonds_accepted": 0}, {"atoms": "In6–O7", "group": "OH₂", "length_ang": 2.327, "bond_order": 0.24, "charge": -0.71, "hydrogen_bonds_accepted": 0, "angle_from_the_leaving_atom": 90}, {"atoms": "In6–O8", "group": "OH", "length_ang": 2.123, "bond_order": 0.47, "charge": -0.94, "hydrogen_bonds_accepted": 1, "angle_from_the_leaving_atom": 91}, {"atoms": "In6–F9", "group": "F", "length_ang": 2.065, "bond_order": 0.44, "charge": -0.72, "hydrogen_bonds_accepted": 0, "angle_from_the_leaving_atom": 169}, {"atoms": "In6–O11", "group": "OH₂", "length_ang": 2.268, "bond_order": 0.29, "charge": -0.77, "hydrogen_bonds_accepted": 0, "angle_from_the_leaving_atom": 94}, {"atoms": "In6–O13", "group": "OH₂", "length_ang": 2.318, "bond_order": 0.26, "charge": -0.75, "hydrogen_bonds_accepted": 0, "angle_from_the_leaving_atom": 84}]}, {"point": "saddle 1", "what": "Between the two ends of its descents, In6–F10 forms.", "unstable_mode_per_cm": "84i", "that_mode_mostly_changes": ["In6–F10"], "free_energy_at_25_C_kJ_per_mol": {"ωB97M-V": -42.9, "PBE0-D3(BJ)": -16.4, "r²SCAN-D4": -50.0, "LC-ωPBE-D3(BJ)": -24.9, "ωB97M-V in C-PCM": -61.8}, "energy_without_thermal_terms_by_ωB97M-V_kJ_per_mol": -120.0, "centre": "In6", "centre's_charge": 1.55, "centre's_neighbours": [{"atoms": "In6–N5", "group": "NH₂(In), which leaves", "length_ang": 2.169, "bond_order": 0.47, "charge": -0.99, "hydrogen_bonds_accepted": 0}, {"atoms": "In6–O7", "group": "OH₂", "length_ang": 2.453, "bond_order": 0.19, "charge": -0.76, "hydrogen_bonds_accepted": 0, "angle_from_the_leaving_atom": 84}, {"atoms": "In6–O8", "group": "OH", "length_ang": 2.062, "bond_order": 0.59, "charge": -0.99, "hydrogen_bonds_accepted": 0, "angle_from_the_leaving_atom": 169}, {"atoms": "In6–F9", "group": "F", "length_ang": 2.164, "bond_order": 0.32, "charge": -0.69, "hydrogen_bonds_accepted": 1, "angle_from_the_leaving_atom": 87}, {"atoms": "In6–F10", "group": "F", "length_ang": 2.526, "bond_order": 0.16, "charge": -0.69, "hydrogen_bonds_accepted": 2, "angle_from_the_leaving_atom": 79}, {"atoms": "In6–O11", "group": "OH₂", "length_ang": 2.387, "bond_order": 0.21, "charge": -0.72, "hydrogen_bonds_accepted": 0, "angle_from_the_leaving_atom": 88}, {"atoms": "In6–O13", "group": "OH₂", "length_ang": 2.33, "bond_order": 0.25, "charge": -0.76, "hydrogen_bonds_accepted": 0, "angle_from_the_leaving_atom": 100}], "other_imaginary_modes_counted_as_real_per_cm": ["20i"]}, {"point": "intermediate 1", "what": "an intermediate with the bond whole, and a new group other than water on the metal", "molecules": "In₂H₁₃NO₇F₂ + H₂O", "free_energy_at_25_C_kJ_per_mol": {"ωB97M-V": -74.9, "PBE0-D3(BJ)": -56.9, "r²SCAN-D4": -83.7, "LC-ωPBE-D3(BJ)": -64.8, "ωB97M-V in C-PCM": -100.1}, "energy_without_thermal_terms_by_ωB97M-V_kJ_per_mol": -147.4, "centre": "In6", "centre's_charge": 1.59, "centre's_neighbours": [{"atoms": "In6–N5", "group": "NH₂(In), which leaves", "length_ang": 2.213, "bond_order": 0.42, "charge": -1.01, "hydrogen_bonds_accepted": 0}, {"atoms": "In6–O7", "group": "OH", "length_ang": 2.137, "bond_order": 0.44, "charge": -0.94, "hydrogen_bonds_accepted": 1, "angle_from_the_leaving_atom": 88}, {"atoms": "In6–O8", "group": "OH₂", "length_ang": 2.345, "bond_order": 0.23, "charge": -0.72, "hydrogen_bonds_accepted": 0, "angle_from_the_leaving_atom": 87}, {"atoms": "In6–F9", "group": "F", "length_ang": 2.079, "bond_order": 0.43, "charge": -0.73, "hydrogen_bonds_accepted": 0, "angle_from_the_leaving_atom": 170}, {"atoms": "In6–F10", "group": "F", "length_ang": 2.13, "bond_order": 0.36, "charge": -0.69, "hydrogen_bonds_accepted": 1, "angle_from_the_leaving_atom": 88}, {"atoms": "In6–O13", "group": "OH₂", "length_ang": 2.27, "bond_order": 0.28, "charge": -0.76, "hydrogen_bonds_accepted": 0, "angle_from_the_leaving_atom": 100}]}, {"point": "saddle 2", "what": "Between the two ends of its descents, In6–N5 breaks and H20 moves from O8 to N5.", "unstable_mode_per_cm": "144i", "that_mode_mostly_changes": ["N5–In6", "N5–H20"], "free_energy_at_25_C_kJ_per_mol": {"ωB97M-V": -6.5, "PBE0-D3(BJ)": 5.2, "r²SCAN-D4": -21.2, "LC-ωPBE-D3(BJ)": 4.1, "ωB97M-V in C-PCM": -28.4}, "energy_without_thermal_terms_by_ωB97M-V_kJ_per_mol": -80.8, "centre": "In6", "centre's_charge": 1.65, "centre's_neighbours": [{"atoms": "In6–N5", "group": "NH₂(In), which leaves", "length_ang": 2.996, "bond_order": 0.11, "charge": -1.02, "hydrogen_bonds_accepted": 1}, {"atoms": "In6–O7", "group": "OH", "length_ang": 2.083, "bond_order": 0.51, "charge": -0.92, "hydrogen_bonds_accepted": 1, "angle_from_the_leaving_atom": 82}, {"atoms": "In6–O8", "group": "OH₂", "length_ang": 2.259, "bond_order": 0.28, "charge": -0.74, "hydrogen_bonds_accepted": 0, "angle_from_the_leaving_atom": 60}, {"atoms": "In6–F9", "group": "F", "length_ang": 2.066, "bond_order": 0.41, "charge": -0.66, "hydrogen_bonds_accepted": 1, "angle_from_the_leaving_atom": 76}, {"atoms": "In6–F10", "group": "F", "length_ang": 2.048, "bond_order": 0.46, "charge": -0.71, "hydrogen_bonds_accepted": 0, "angle_from_the_leaving_atom": 157}, {"atoms": "In6–O13", "group": "OH₂", "length_ang": 2.204, "bond_order": 0.33, "charge": -0.77, "hydrogen_bonds_accepted": 0, "angle_from_the_leaving_atom": 102}], "other_changing_bonds": [{"atoms": "N5–H20", "length_ang": 1.746, "bond_order": 0.13}]}, {"point": "the products' complex", "molecules": "InH₇O₄F₂ + InH₈NO₄", "free_energy_at_25_C_kJ_per_mol": {"ωB97M-V": -79.5, "PBE0-D3(BJ)": -61.0, "r²SCAN-D4": -92.4, "LC-ωPBE-D3(BJ)": -72.1, "ωB97M-V in C-PCM": -110.5}, "energy_without_thermal_terms_by_ωB97M-V_kJ_per_mol": -148.3, "centre": "In6", "centre's_charge": 1.62, "centre's_neighbours": [{"atoms": "In6–N5", "group": "NH₃(In), which leaves", "length_ang": 5.919, "bond_order": 0, "charge": -0.81, "hydrogen_bonds_accepted": 0}, {"atoms": "In6–O4", "group": "OH₂", "length_ang": 2.332, "bond_order": 0.24, "charge": -0.72, "hydrogen_bonds_accepted": 0}, {"atoms": "In6–O7", "group": "OH₂", "length_ang": 2.234, "bond_order": 0.3, "charge": -0.76, "hydrogen_bonds_accepted": 0}, {"atoms": "In6–O8", "group": "OH₂", "length_ang": 2.236, "bond_order": 0.3, "charge": -0.77, "hydrogen_bonds_accepted": 0}, {"atoms": "In6–F9", "group": "F", "length_ang": 2.072, "bond_order": 0.42, "charge": -0.73, "hydrogen_bonds_accepted": 0}, {"atoms": "In6–F10", "group": "F", "length_ang": 2.084, "bond_order": 0.42, "charge": -0.74, "hydrogen_bonds_accepted": 0}, {"atoms": "In6–O13", "group": "OH", "length_ang": 2.103, "bond_order": 0.47, "charge": -0.93, "hydrogen_bonds_accepted": 1}]}], "barrier": {"at_25_C_kJ_per_mol": {"ωB97M-V": 68.4, "PBE0-D3(BJ)": 62.1, "r²SCAN-D4": 62.5, "LC-ωPBE-D3(BJ)": 68.9, "ωB97M-V in C-PCM": 71.7}, "range_over_the_methods_kJ_per_mol": 9.6, "that_range_as_percent_of_ωB97M-V's_barrier": 14, "by_ωB97M-V_it_runs": "from intermediate 1 to saddle 2", "its_parts_by_ωB97M-V_kJ_per_mol": {"energy_in_a_vacuum": 68.1, "the_continuum": -1.5, "zero_point_energy": -1.2, "thermal_enthalpy": -3.7, "minus_T_times_entropy": 6.7}, "the_same_rise_by_the_structures'_B3LYP-D4_kJ_per_mol": 67.8}, "rates": [{"celsius": 25, "barrier_by_ωB97M-V_kJ_per_mol": 68.4, "log10_of_the_rate_per_second_with_1_mol_per_L_of_etchant": {"ωB97M-V": 0.8, "PBE0-D3(BJ)": 1.9, "r²SCAN-D4": 1.8, "LC-ωPBE-D3(BJ)": 0.7, "ωB97M-V in C-PCM": 0.2}}, {"celsius": 80, "barrier_by_ωB97M-V_kJ_per_mol": 69.4, "log10_of_the_rate_per_second_with_1_mol_per_L_of_etchant": {"ωB97M-V": 2.6, "PBE0-D3(BJ)": 3.5, "r²SCAN-D4": 3.5, "LC-ωPBE-D3(BJ)": 2.5, "ωB97M-V in C-PCM": 2.1}}], "net_reaction": {"about": "That bond's reaction with the neutral reagent, between separate molecules in the continuum with no explicit water, each at 1 mol/L but for water, which is pure. The form of [OH][In]([OH])(<-[OH2])[NH][In]([OH])(<-[OH2])[F] that is used has NH₂(In)(In) and OH(In) in place of the named form's NH(In)(In) and OH₂(In), since none was found that is clearly lower by ωB97M-V. The form of [NH2][In]([OH])([OH])<-[OH2] that is used has NH₃(In) and OH(In) in place of the named form's NH₂(In) and OH₂(In), since none was found that is clearly lower by ωB97M-V. Against eight measured equilibria, ωB97M-V's net reactions are 28 kJ/mol (109%) too favourable for the four in which HF replaces a borate's OH, and 6 (47%) off on average for the rest. Against the NBS tables (Wagman et al., J. Phys. Chem. Ref. Data 11, Suppl. 2, 1982), ωB97M-V in SMD hydrates a lone HF 14 kJ/mol (43%) too weakly, and a water 4 kJ/mol (16%) too strongly, which by itself makes the side with HF too high.", "smiles": "F + [OH][In]([OH])(<-[OH2])[NH][In]([OH])(<-[OH2])[F] >> [NH2][In]([OH])([OH])<-[OH2] + [OH][In](<-[OH2])([F])[F]", "free_energy_at_25_C_kJ_per_mol": {"ωB97M-V": -30.0, "PBE0-D3(BJ)": -21.8, "r²SCAN-D4": -29.7, "LC-ωPBE-D3(BJ)": -29.0, "CCSD(T)": -27.4, "ωB97M-V in C-PCM": -23.3}, "energy_without_thermal_terms_by_ωB97M-V_kJ_per_mol": -13.5}, "starts_in_the_search": 10567, "series": ["M(OH)F(H₂O)–NHM(OH)₂(H₂O), in which what changes is the element M", "In(OH)F(H₂O)–NHIn(OH)₂(H₂O) with each etchant"], "structures_ang": {"the separate cluster": ["O -2.127 -0.376 -2.647", "In -0.504 0.228 -1.556", "O 1.014 1.348 -2.352", "O -1.374 1.549 -0.029", "N 0.334 -1.330 -0.322", "In 0.811 -0.813 1.726", "O -0.385 0.831 2.179", "O 2.775 -0.462 2.188", "F 0.061 -2.357 2.845", "H -2.226 0.202 -3.419", "H 0.667 1.909 -3.063", "H -2.342 1.480 0.020", "H -1.002 1.314 0.916", "H 1.187 -1.676 -0.775", "H -0.315 -2.125 -0.310", "H 3.305 -1.244 1.970", "H 0.121 1.525 2.629"], "the reactants' complex": ["O 1.506 -1.923 1.068", "In -0.220 -2.000 -0.117", "O -1.388 -1.738 1.859", "O -1.106 -3.802 -0.542", "N -0.999 -0.069 -0.697", "In -0.136 1.571 0.487", "O -2.009 2.871 0.018", "O -0.927 0.756 2.281", "F 0.601 3.329 1.282", "F 2.332 0.409 -1.941", "O 1.915 0.617 0.642", "O 1.150 -1.836 -1.957", "O 0.671 2.305 -1.558", "H 1.287 -2.151 1.984", "H -1.241 -0.753 2.118", "H -2.830 2.362 -0.090", "H -0.865 -4.079 -1.439", "H -0.846 0.095 -1.695", "H -2.202 3.527 0.710", "H -0.374 0.959 3.050", "H -2.347 -1.856 1.769", "H 1.828 -2.529 -1.994", "H 2.242 0.543 -0.296", "H 1.817 -0.351 0.928", "H 1.650 -0.951 -1.974", "H -2.014 -0.071 -0.564", "H 1.146 3.148 -1.496", "H 1.356 1.616 -1.837"], "saddle 1": ["O -2.024 -1.490 1.451", "In -1.607 0.553 1.410", "O 0.164 0.042 2.816", "O -2.664 1.899 2.529", "N -0.001 1.251 0.149", "In 0.885 -0.317 -1.058", "O 3.004 0.789 -0.505", "O 2.052 -1.589 -2.187", "F -1.005 -0.434 -2.104", "F 1.942 -0.802 1.184", "O 1.178 1.303 -2.786", "O -2.840 0.554 -0.585", "O 0.035 -2.206 0.010", "H -2.870 -1.667 1.011", "H -0.044 -0.645 3.469", "H 2.977 0.260 0.329", "H -3.336 1.430 3.048", "H -0.350 1.974 -0.486", "H 3.735 0.421 -1.025", "H 1.780 -2.501 -2.005", "H 0.910 -0.330 2.242", "H -3.069 1.444 -0.895", "H 0.616 1.095 -3.550", "H 2.083 1.335 -3.137", "H -2.200 0.181 -1.265", "H 0.725 1.698 0.715", "H -0.810 -2.005 0.532", "H 0.732 -2.243 0.693"], "intermediate 1": ["O 1.360 -1.995 0.813", "In -0.682 -1.543 0.943", "O -1.972 -2.807 1.925", "O -0.225 -0.495 2.950", "N -1.154 0.341 0.013", "In 0.340 1.025 -1.468", "O -0.245 -0.606 -2.718", "O -1.321 2.439 -2.328", "F 1.514 1.935 -2.923", "F 0.930 2.520 -0.071", "O -0.945 -2.472 -1.134", "O 1.281 1.604 2.351", "O 2.158 -0.138 -0.764", "H 2.793 0.431 -0.301", "H -2.425 -3.368 1.277", "H 0.312 0.334 2.766", "H -1.022 -0.201 3.418", "H -2.057 0.258 -0.463", "H 0.454 -0.833 -3.349", "H -0.957 3.136 -2.899", "H -1.840 2.906 -1.652", "H 1.133 1.978 1.439", "H -0.623 -1.781 -1.838", "H -0.403 -3.267 -1.258", "H 1.194 2.355 2.957", "H -1.281 1.057 0.732", "H 1.907 -0.883 -0.103", "H 1.777 -1.928 1.685"], "saddle 2": ["O 1.203 -1.862 0.411", "In -0.803 -1.308 0.744", "O -1.997 -2.875 1.375", "O -0.146 -0.806 2.925", "N -1.410 0.681 0.300", "In 0.763 1.290 -1.671", "O -0.400 0.056 -2.881", "O -0.904 2.777 -1.334", "F 1.512 2.013 0.113", "F 1.888 2.440 -2.940", "O -1.250 -1.897 -1.425", "O 1.523 1.228 2.621", "O 2.158 -0.389 -1.364", "H 2.244 -0.932 -2.164", "H -1.940 -2.951 2.340", "H 0.487 -0.029 2.870", "H -0.885 -0.510 3.481", "H -2.402 0.600 0.054", "H -1.167 0.546 -3.215", "H -1.316 2.115 -0.692", "H -1.512 2.845 -2.090", "H 2.440 0.984 2.821", "H -0.917 -1.160 -2.049", "H -0.815 -2.717 -1.707", "H 1.527 1.499 1.667", "H -1.395 1.189 1.189", "H 1.794 -1.033 -0.608", "H 1.720 -1.795 1.228"], "the products' complex": ["O -0.017 -0.087 2.359", "In 0.346 -1.912 1.033", "O 0.726 -2.955 2.780", "O 0.116 4.251 -0.631", "N 0.504 -3.681 -0.423", "In -0.633 2.089 -1.083", "O -1.146 0.010 -1.721", "O 1.481 1.468 -0.703", "F 0.006 2.516 -3.008", "F -2.559 2.786 -1.469", "O -1.565 -1.546 0.237", "O 1.909 -0.916 0.038", "O -0.918 1.858 0.988", "H 0.788 0.220 2.805", "H 0.961 -3.872 2.574", "H -0.125 4.904 -1.309", "H -0.241 4.601 0.202", "H -0.212 -4.392 -0.247", "H -1.908 -0.018 -2.321", "H 0.385 -3.366 -1.390", "H 2.019 1.591 -1.501", "H 2.702 -0.906 0.595", "H -2.100 -1.047 0.873", "H -1.363 -0.627 -0.930", "H 1.645 0.488 -0.395", "H 1.414 -4.147 -0.367", "H -1.852 1.981 1.210", "H -0.366 0.711 1.804"]}, "run_times": ["search by a learned potential (OrbMol-v2) plus a model of solvation (28 atoms): 716 s on 32 vCPUs (AMD EPYC).", "convergence of saddles, with the descents to their ends, by B3LYP-D4 in C-PCM water, in PySCF, 3 runs (28 atoms): 481 to 983 s each on 16 vCPUs (AMD EPYC, Intel Xeon).", "relaxation of the lowest candidates by B3LYP-D4 in C-PCM water, in PySCF, 6 runs (28 atoms): 260 to 640 s each on 16 vCPUs (AMD EPYC).", "search by a learned potential (OrbMol-v2) plus a model of solvation, 10 runs (11 to 28 atoms): 42 to 1,406 s each on 16 vCPUs (AMD EPYC, Intel Xeon).", "vibrations by B3LYP-D4 in C-PCM water, in PySCF, 6 runs (28 atoms): 668 to 1,264 s each on 32 vCPUs (AMD EPYC, Intel Xeon).", "def2-TZVPD single points in PySCF, in four functionals in SMD water, and in ωB97M-V also in C-PCM and a vacuum, 9 runs (28 atoms): 664 to 1,024 s each on 8 vCPUs (AMD EPYC).", "relaxation of the lowest candidates by B3LYP-D4 in C-PCM water, in PySCF (17 atoms): 481 s on 8 vCPUs (AMD EPYC).", "vibrations by B3LYP-D4 in C-PCM water, in PySCF (17 atoms): 242 s on 16 vCPUs (AMD EPYC).", "relaxation of the lowest candidates by B3LYP-D4 in C-PCM water, in PySCF, 9 runs (2 to 11 atoms): 12 to 149 s each on 4 vCPUs (AMD EPYC, Intel Xeon).", "vibrations by B3LYP-D4 in C-PCM water, in PySCF, 5 runs (2 to 11 atoms): 7 to 174 s each on 4 vCPUs (AMD EPYC, Intel Xeon).", "def2-TZVPD single points in PySCF, in four functionals in SMD water, and in ωB97M-V also in C-PCM and a vacuum, 6 runs (2 to 17 atoms): 11 to 519 s each on 4 vCPUs (AMD EPYC, Intel Xeon).", "search by a learned potential (OrbMol-v2) plus a model of solvation, 2 runs (2 to 8 atoms): 11 to 187 s each on 4 vCPUs (AMD EPYC)."]}